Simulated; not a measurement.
{"material": "P6₃/mmc Cr₂AlC(10-10) on C2/m Ta₂Te₃(20-1)", "family": "joints between two conductors", "design": {"substrate": "Ta2Te3", "film": "Cr2AlC", "fit": 1}, "method": "One abrupt interface between two stoichiometric slabs in vacuum, at 0 K, with the film strained to the substrate. Indices are on the axes of each space group's standard setting. Each crystal was relaxed beforehand in r²SCAN+rVV10 in VASP. The learned potential PET-MAD ranked its faces and endings, and with D3 chose the arrangement, and but for magnetic metals and some other magnets set the film's thinning and inner displacements and each slab's far face, which DFT holds as they are. r²SCAN+rVV10 in our DFT code (PAW, 480 eV, dipole correction) relaxed up to 6 Å on each side of the interface, and the same atoms of each slab alone, for up to three pairs of endings. The values are those of the pair with the highest work of separation less the cost of its two cuts, which is the potential's less what the bare slabs gain in DFT.", "check_against_measurements": {"summary": "The works were compared with published values for 30 pairs. The 6 pairs of solid elements, whose values rest on estimated surface energies, were 0.27 J/m² off (root mean square), but the 24 of a metal on a carbide, nitride or boride, mostly measured as liquid drops and then raised by 28% (the median by which the solid metals' calculated surface energies exceed their liquids' measured surface tensions), were 1.3 J/m² too high on average, and their differences hardly beat predicting none (1.15 against 1.26 J/m²). The work functions of 41 faces, nearly all of elements, were 0.31 eV off, and 0.11 eV too low on average. Works between other compounds, and the distance, are unchecked. About a fifth of the library was added after this comparison: most of its magnets, ordered alloys and semimetals, every crystal of over 24 atoms, and those with Pr, Nd or a noble gas.", "properties": {"work of separation": {"bar": "missed, with an error in a change of 1.18 J/m², against a bar of 0.45 and 1.44 for predicting no change", "least_change_taken_as_resolved": "1.45 J/m²"}, "contact potential": {"bar": "missed, with an error in a change of 0.41 eV, against a bar of 0.30 and 0.82 for predicting no change", "least_change_taken_as_resolved": "0.45 eV"}}}, "warnings": ["Cr₂AlC is taken to have no magnetic order, and so has no spin here, whether or not r²SCAN would give it a moment.", "Nothing tests how far the two crystals would react in time, or whether this interface could be grown. Other faces, endings or oxygen contents can give very different values."], "substrate": {"formula": "Ta2Te3", "space_group": "C2/m", "lattice_lengths_A": [14.65, 3.519, 12.299], "face": "(20-1)", "cells_in_the_ending": 1, "outer_planes_before_relaxing": "Te, Te₂ at 0.8 Å, Ta at 1.9 Å, Ta at 2.3 Å", "on_the_relaxed_bare_face": "each element's outermost atom lies at a depth of 0.0 Å for Te and 2.0 Å for Ta", "bare_work_function_eV": 4.82}, "film": {"formula": "Cr2AlC", "space_group": "P6_3/mmc", "lattice_lengths_A": [2.824, 2.824, 12.603], "face": "(10-10)", "cells_in_the_ending": 1, "outer_planes_before_relaxing": "Al, Cr₂ at 0.8 Å, C₂ at 1.6 Å, Cr₂Al at 2.4 Å", "on_the_relaxed_bare_face": "each element's outermost atom lies at a depth of 0.0 Å for Al, 0.9 Å for Cr and 1.4 Å for C", "note": "The lattice lengths are the unstrained crystal's, and the bare levels the strained film's.", "bare_work_function_eV": 4.43}, "fit": "4 cells of Cr₂AlC(10-10) on 4 of Ta₂Te₃(20-1), with [1-210] along [1-32], in 144.6 Å² and 240 atoms; the film is strained by +3.8% and −2.2% in the plane and +0.1% along its normal", "values": {"work_of_separation_J_per_m2": 0.55, "shortest_distance_across_A": 2.57, "contact_potential_eV": -0.39}, "standard_errors": {}, "definitions": {"work_of_separation_J_per_m2": "The energy to part the interface into two relaxed slabs, with the film still strained.", "shortest_distance_across_A": "The shortest distance between an atom of the substrate and one of the film.", "contact_potential_eV": "The film's work function less the substrate's, on the bare faces that join."}, "search": ["the learned potential PET-MAD, with D3's dispersion, relaxed 32 placings, and has a work of separation of 0.71 J/m² for this one", "Ta₂Te₃ ends, before relaxing and in one cell of its face, in Te, Te₂ at 0.8 Å, Ta at 1.9 Å, Ta at 2.3 Å", "Cr₂AlC ends, before relaxing and in one cell of its face, in Al, Cr₂ at 0.8 Å, C₂ at 1.6 Å, Cr₂Al at 2.4 Å"], "other_endings": [], "bonding": "shortest distance across 2.57 Å (Cr–Te, the film's atom first); contacts within 1.17 times their covalent radii and 0.7 Å of both atoms' shortest: Cr–Te 4.8 per nm² at 2.57–3.10 Å, Al–Te 4.2 per nm² at 2.65–3.01 Å", "structure": {"cell_A": [[-5.279, 10.27, 0.0], [-8.798, -10.27, 0.0], [0.0, 0.0, 40.32]], "symbols": "Te Te Te Ta Ta Ta Ta Te Te Te Te Te Te Ta Ta Ta Ta Te Te Te Te Te Te Ta Ta Ta Ta Te Te Te Te Te Te Ta Ta Ta Ta Te Te Te Te Te Te Ta Ta Ta Ta Te Te Te Te Te Te Ta Ta Ta Ta Te Te Te Te Te Te Ta Ta Ta Ta Te Te Te Te Te Te Ta Ta Ta Ta Te Te Te Al Cr Cr C C Cr Cr Al Cr Cr Al C C Cr Cr Al Cr Cr Al C C Cr Cr Al Cr Cr Al C C Cr Cr Al Cr Cr Al C C Cr Cr Al Al Cr Cr C C Cr Cr Al Cr Cr Al C C Cr Cr Al Cr Cr Al C C Cr Cr Al Cr Cr Al C C Cr Cr Al Cr Cr Al C C Cr Cr Al Al Cr Cr C C Cr Cr Al Cr Cr Al C C Cr Cr Al Cr Cr Al C C Cr Cr Al Cr Cr Al C C Cr Cr Al Cr Cr Al C C Cr Cr Al Al Cr Cr C C Cr Cr Al Cr Cr Al C C Cr Cr Al Cr Cr Al C C Cr Cr Al Cr Cr Al C C Cr Cr Al Cr Cr Al C C Cr Cr Al", "substrate_atoms": 80, "positions_from_the_learned_potential_A": [[-5.28, -3.47, 7.07], [-3.52, -0.18, 7.83], [-8.8, 3.22, 7.91], [-8.8, 5.85, 9.02], [-5.28, -1.87, 9.37], [-8.81, 1.07, 9.74], [-10.56, 3.63, 10.05], [-5.28, -4.03, 11.16], [-3.52, -0.62, 11.27], [-8.8, 2.7, 12.0], [-3.52, -3.09, 14.42], [-8.81, 0.23, 15.15], [-10.59, 3.63, 15.14], [-5.28, -4.02, 16.35], [-3.49, -1.46, 16.65], [-10.63, 1.49, 16.98], [-8.71, 4.09, 17.14], [-3.47, -3.63, 18.48], [-5.27, -0.22, 18.56], [-10.45, 3.3, 19.06], [-7.04, 6.8, 7.07], [-5.28, 10.09, 7.83], [-5.28, 3.22, 7.91], [-5.28, 5.85, 9.02], [-1.76, -1.87, 9.37], [-5.29, 1.07, 9.74], [-7.04, 3.63, 10.05], [-7.04, 6.24, 11.16], [-5.28, 9.65, 11.27], [-5.28, 2.7, 12.0], [-5.28, 7.18, 14.42], [-5.27, 0.16, 15.09], [-6.97, 3.62, 15.07], [-7.03, 6.25, 16.33], [-5.36, 8.8, 16.67], [-6.92, 1.51, 16.95], [-5.25, 4.06, 17.24], [-5.32, 6.65, 18.5], [-1.79, -0.17, 18.56], [-7.01, 3.15, 19.17], [-3.52, 6.8, 7.07], [-10.56, -0.18, 7.83], [-1.76, 3.22, 7.91], [-10.56, -4.42, 9.02], [-12.32, -1.87, 9.37], [-1.77, 1.07, 9.74], [-3.52, 3.63, 10.05], [-3.52, 6.24, 11.16], [-10.56, -0.62, 11.27], [-1.76, 2.7, 12.0], [-10.56, -3.09, 14.42], [-1.78, 0.24, 15.07], [-3.5, 3.66, 15.14], [-3.52, 6.28, 16.37], [-10.53, -1.49, 16.72], [-3.55, 1.49, 16.98], [-10.63, -6.16, 17.29], [-10.7, -3.6, 18.64], [-12.37, -0.24, 18.58], [-3.57, 3.12, 19.25], [-8.8, -3.47, 7.07], [-7.04, -0.18, 7.83], [-7.04, -7.05, 7.91], [-7.04, -4.42, 9.02], [-8.8, -1.87, 9.37], [-12.32, 1.07, 9.74], [-8.8, -6.64, 10.05], [-8.8, -4.03, 11.16], [-7.04, -0.62, 11.27], [-7.04, -7.57, 12.0], [-7.04, -3.09, 14.42], [-12.33, 0.17, 15.12], [-8.86, -6.6, 15.17], [-8.81, -3.98, 16.48], [-7.04, -1.48, 16.71], [-8.83, -8.82, 16.95], [-7.09, -6.16, 17.24], [-6.9, -3.64, 18.61], [-8.77, -0.01, 18.55], [-8.9, -7.23, 19.2], [-4.26, 1.51, 33.25], [-5.44, -0.62, 32.36], [-1.75, 1.07, 32.36], [-12.78, -2.27, 31.92], [-7.18, 0.14, 31.92], [-7.35, -1.53, 30.98], [-11.28, -3.16, 30.97], [-3.6, 0.22, 30.89], [-6.2, 0.66, 30.18], [-2.32, 2.35, 30.18], [-9.98, -1.06, 30.28], [-12.14, -3.6, 29.37], [-6.5, -1.09, 29.37], [-6.77, -2.83, 28.55], [-10.54, -4.43, 28.55], [-2.94, -1.06, 28.53], [-5.52, -0.61, 27.75], [-1.68, 1.04, 27.75], [-9.32, -2.34, 27.76], [-12.84, -2.35, 26.95], [-7.12, 0.22, 26.96], [-7.4, -1.52, 26.14], [-11.24, -3.18, 26.13], [-3.6, 0.22, 26.12], [-6.15, 0.7, 25.36], [-2.37, 2.31, 25.35], [-9.98, -1.06, 25.39], [-3.41, 6.62, 24.51], [-6.42, -1.03, 24.54], [-6.71, -2.76, 23.71], [-10.6, -4.48, 23.71], [-2.93, -1.08, 23.62], [-5.52, -0.57, 22.95], [-1.64, 1.01, 22.94], [-9.35, -2.35, 23.09], [-4.07, 7.84, 21.91], [-7.01, 0.31, 22.0], [-7.44, -1.49, 21.58], [-11.16, -3.24, 21.4], [-9.99, -1.11, 20.81], [-2.94, -1.06, 33.25], [-4.12, -3.19, 32.36], [-5.71, 8.77, 32.36], [-11.46, -4.83, 31.92], [-5.86, -2.43, 31.92], [-6.03, -4.1, 30.98], [-9.96, -5.73, 30.97], [-2.28, -2.34, 30.89], [-4.88, -1.91, 30.18], [-1.0, -0.22, 30.18], [-8.66, -3.63, 30.28], [-10.82, -6.17, 29.37], [-5.18, -3.66, 29.37], [-5.45, -5.4, 28.55], [-9.23, -7.0, 28.55], [-6.9, 6.64, 28.53], [-4.2, -3.17, 27.75], [-5.64, 8.75, 27.75], [-8.0, -4.91, 27.76], [-11.52, -4.92, 26.95], [-5.8, -2.35, 26.96], [-6.08, -4.09, 26.14], [-9.91, -5.74, 26.14], [-2.28, -2.35, 26.12], [-4.82, -1.87, 25.35], [-1.04, -0.27, 25.34], [-8.67, -3.62, 25.4], [-2.1, 4.05, 24.53], [-5.11, -3.6, 24.53], [-5.42, -5.34, 23.73], [-9.27, -7.04, 23.73], [-6.89, 6.65, 23.59], [-4.24, -3.17, 22.93], [-5.56, 8.75, 22.87], [-8.02, -4.88, 23.11], [-2.77, 5.27, 21.98], [-5.7, -2.23, 22.0], [-6.15, -3.98, 21.47], [-9.87, -5.81, 21.5], [-8.67, -3.63, 20.85], [-6.9, 6.64, 33.25], [-8.08, 4.51, 32.36], [-4.39, 6.2, 32.36], [-10.14, -7.4, 31.92], [-4.54, -4.99, 31.92], [-9.99, 3.6, 30.98], [-8.64, -8.3, 30.97], [-6.24, 5.36, 30.89], [-8.84, 5.79, 30.18], [-4.96, 7.49, 30.18], [-7.34, -6.2, 30.28], [-9.5, -8.74, 29.37], [-9.14, 4.04, 29.37], [-9.41, 2.31, 28.55], [-13.18, 0.7, 28.55], [-5.58, 4.07, 28.53], [-8.16, 4.53, 27.75], [-4.32, 6.18, 27.75], [-6.68, -7.48, 27.76], [-10.2, -7.48, 26.95], [-4.48, -4.92, 26.96], [-10.05, 3.61, 26.15], [-8.59, -8.31, 26.14], [-6.24, 5.36, 26.12], [-8.79, 5.83, 25.35], [-5.0, 7.45, 25.33], [-7.34, -6.19, 25.42], [-0.77, 1.47, 24.53], [-9.08, 4.1, 24.53], [-9.38, 2.34, 23.75], [-13.23, 0.64, 23.69], [-5.59, 4.1, 23.62], [-8.22, 4.53, 22.94], [-4.26, 6.18, 22.89], [-6.69, -7.48, 23.15], [-1.51, 2.7, 22.07], [-4.44, -4.84, 21.98], [-10.12, 3.61, 21.6], [-8.56, -8.28, 21.58], [-7.27, -6.12, 20.95], [-5.58, 4.07, 33.25], [-6.76, 1.94, 32.36], [-3.07, 3.63, 32.36], [-8.82, -9.97, 31.92], [-8.49, 2.71, 31.92], [-8.67, 1.03, 30.98], [-12.6, -0.59, 30.97], [-4.92, 2.79, 30.89], [-7.52, 3.22, 30.18], [-3.64, 4.92, 30.18], [-11.3, 1.51, 30.28], [-13.46, -1.04, 29.37], [-7.82, 1.48, 29.37], [-8.09, -0.26, 28.55], [-11.86, -1.87, 28.55], [-4.26, 1.5, 28.53], [-6.84, 1.96, 27.75], [-3.0, 3.61, 27.75], [-10.64, 0.22, 27.76], [-8.88, -10.05, 26.95], [-8.44, 2.79, 26.96], [-8.72, 1.04, 26.15], [-12.56, -0.62, 26.13], [-4.92, 2.8, 26.12], [-7.47, 3.27, 25.35], [-3.69, 4.89, 25.34], [-11.3, 1.49, 25.41], [-4.73, 9.17, 24.5], [-7.75, 1.52, 24.54], [-8.02, -0.22, 23.71], [-11.92, -1.92, 23.67], [-4.26, 1.52, 23.65], [-6.87, 1.98, 22.95], [-3.0, 3.61, 22.94], [-10.62, 0.19, 23.07], [-0.14, 0.16, 21.95], [-8.4, 2.81, 22.05], [-8.72, 1.01, 21.46], [-12.5, -0.63, 21.39], [-11.34, 1.49, 20.92]], "relaxed_positions_A": [[-5.28, -3.47, 7.07], [-3.52, -0.18, 7.83], [-8.8, 3.22, 7.91], [-8.8, 5.85, 9.02], [-5.28, -1.87, 9.37], [-8.81, 1.07, 9.74], [-10.56, 3.63, 10.05], [-5.28, -4.03, 11.16], [-3.52, -0.62, 11.27], [-8.8, 2.7, 12.0], [-3.52, -3.09, 14.42], [-8.79, 0.22, 15.16], [-10.57, 3.62, 15.21], [-5.27, -4.0, 16.36], [-3.52, -1.48, 16.67], [-10.66, 1.46, 16.99], [-8.67, 4.1, 17.21], [-3.49, -3.6, 18.5], [-5.26, -0.18, 18.57], [-10.46, 3.29, 19.04], [-7.04, 6.8, 7.07], [-5.28, 10.09, 7.83], [-5.28, 3.22, 7.91], [-5.28, 5.85, 9.02], [-1.76, -1.87, 9.37], [-5.29, 1.07, 9.74], [-7.04, 3.63, 10.05], [-7.04, 6.24, 11.16], [-5.28, 9.65, 11.27], [-5.28, 2.7, 12.0], [-5.28, 7.18, 14.42], [-5.28, 0.15, 15.08], [-6.99, 3.62, 15.1], [-7.03, 6.26, 16.35], [-5.37, 8.78, 16.66], [-6.9, 1.53, 16.96], [-5.26, 4.06, 17.26], [-5.31, 6.68, 18.5], [-1.8, -0.17, 18.55], [-6.98, 3.15, 19.22], [-3.52, 6.8, 7.07], [-10.56, -0.18, 7.83], [-1.76, 3.22, 7.91], [-10.56, -4.42, 9.02], [-12.32, -1.87, 9.37], [-1.77, 1.07, 9.74], [-3.52, 3.63, 10.05], [-3.52, 6.24, 11.16], [-10.56, -0.62, 11.27], [-1.76, 2.7, 12.0], [-10.56, -3.09, 14.42], [-1.79, 0.2, 15.07], [-3.5, 3.65, 15.16], [-3.53, 6.27, 16.37], [-10.53, -1.48, 16.74], [-3.55, 1.51, 16.96], [-10.63, -6.17, 17.32], [-10.68, -3.59, 18.61], [-12.38, -0.26, 18.57], [-3.58, 3.1, 19.26], [-8.8, -3.47, 7.07], [-7.04, -0.18, 7.83], [-7.04, -7.05, 7.91], [-7.04, -4.42, 9.02], [-8.8, -1.87, 9.37], [-12.32, 1.07, 9.74], [-8.8, -6.64, 10.05], [-8.8, -4.03, 11.16], [-7.04, -0.62, 11.27], [-7.04, -7.57, 12.0], [-7.04, -3.09, 14.42], [-12.33, 0.14, 15.11], [-8.85, -6.63, 15.18], [-8.83, -3.98, 16.45], [-7.02, -1.48, 16.72], [-8.82, -8.83, 16.92], [-7.13, -6.17, 17.28], [-6.93, -3.61, 18.58], [-8.79, 0.0, 18.56], [-8.9, -7.31, 19.18], [-4.25, 1.5, 33.32], [-5.44, -0.63, 32.43], [-1.74, 1.06, 32.43], [-12.77, -2.27, 31.99], [-7.17, 0.14, 31.99], [-7.34, -1.54, 31.05], [-11.28, -3.17, 31.04], [-3.59, 0.22, 30.96], [-6.19, 0.65, 30.25], [-2.31, 2.35, 30.25], [-9.97, -1.07, 30.35], [-12.13, -3.61, 29.44], [-6.49, -1.1, 29.44], [-6.76, -2.84, 28.62], [-10.54, -4.44, 28.62], [-2.93, -1.07, 28.6], [-5.51, -0.61, 27.82], [-1.67, 1.04, 27.82], [-9.31, -2.35, 27.83], [-12.83, -2.35, 27.02], [-7.11, 0.21, 27.02], [-7.38, -1.53, 26.19], [-11.24, -3.18, 26.19], [-3.59, 0.21, 26.16], [-6.15, 0.69, 25.41], [-2.36, 2.31, 25.42], [-9.97, -1.07, 25.43], [-3.41, 6.61, 24.56], [-6.41, -1.04, 24.58], [-6.71, -2.78, 23.77], [-10.58, -4.49, 23.77], [-2.92, -1.08, 23.62], [-5.53, -0.59, 22.97], [-1.61, 1.03, 22.96], [-9.34, -2.37, 23.12], [-4.07, 7.84, 21.97], [-7.02, 0.29, 22.02], [-7.44, -1.52, 21.61], [-11.17, -3.23, 21.44], [-9.96, -1.13, 20.81], [-2.93, -1.07, 33.32], [-4.12, -3.2, 32.43], [-5.7, 8.76, 32.43], [-11.45, -4.84, 31.99], [-5.85, -2.43, 31.99], [-6.02, -4.11, 31.05], [-9.96, -5.74, 31.04], [-2.27, -2.35, 30.96], [-4.87, -1.92, 30.25], [-0.99, -0.22, 30.25], [-8.65, -3.64, 30.35], [-10.81, -6.18, 29.44], [-5.17, -3.67, 29.44], [-5.44, -5.4, 28.62], [-9.22, -7.01, 28.62], [-6.89, 6.63, 28.6], [-4.19, -3.18, 27.82], [-5.63, 8.74, 27.82], [-7.99, -4.92, 27.83], [-11.51, -4.92, 27.02], [-5.79, -2.35, 27.02], [-6.06, -4.09, 26.2], [-9.92, -5.75, 26.2], [-2.27, -2.36, 26.16], [-4.82, -1.88, 25.41], [-1.03, -0.27, 25.4], [-8.66, -3.63, 25.45], [-2.1, 4.04, 24.58], [-5.09, -3.61, 24.58], [-5.41, -5.35, 23.78], [-9.26, -7.04, 23.8], [-6.89, 6.64, 23.59], [-4.23, -3.18, 22.96], [-5.55, 8.75, 22.91], [-7.99, -4.9, 23.14], [-2.77, 5.28, 22.02], [-5.69, -2.25, 22.03], [-6.12, -4.01, 21.53], [-9.83, -5.76, 21.57], [-8.66, -3.63, 20.84], [-6.89, 6.63, 33.32], [-8.07, 4.5, 32.43], [-4.38, 6.19, 32.43], [-10.13, -7.41, 31.99], [-4.53, -5.0, 31.99], [-9.98, 3.6, 31.05], [-8.64, -8.3, 31.04], [-6.23, 5.35, 30.96], [-8.83, 5.78, 30.25], [-4.95, 7.48, 30.25], [-7.33, -6.2, 30.35], [-9.49, -8.75, 29.44], [-9.13, 4.04, 29.44], [-9.4, 2.3, 28.62], [-13.18, 0.69, 28.62], [-5.57, 4.07, 28.6], [-8.15, 4.52, 27.82], [-4.31, 6.17, 27.82], [-6.67, -7.49, 27.83], [-10.19, -7.49, 27.02], [-4.47, -4.92, 27.02], [-10.03, 3.6, 26.2], [-8.59, -8.32, 26.19], [-6.23, 5.35, 26.16], [-8.78, 5.82, 25.41], [-4.99, 7.45, 25.4], [-7.33, -6.2, 25.46], [-0.76, 1.46, 24.58], [-9.07, 4.08, 24.58], [-9.38, 2.32, 23.79], [-13.21, 0.65, 23.76], [-5.58, 4.07, 23.61], [-8.22, 4.51, 22.96], [-4.26, 6.18, 22.93], [-6.67, -7.47, 23.15], [-1.46, 2.73, 22.1], [-4.42, -4.85, 22.02], [-10.11, 3.61, 21.57], [-8.54, -8.26, 21.58], [-7.27, -6.1, 20.88], [-5.57, 4.07, 33.32], [-6.75, 1.94, 32.43], [-3.06, 3.63, 32.43], [-8.81, -9.98, 31.99], [-8.49, 2.7, 31.99], [-8.66, 1.03, 31.05], [-12.59, -0.6, 31.04], [-4.91, 2.78, 30.96], [-7.51, 3.22, 30.25], [-3.63, 4.91, 30.25], [-11.29, 1.5, 30.35], [-13.45, -1.04, 29.44], [-7.81, 1.47, 29.44], [-8.08, -0.27, 28.62], [-11.86, -1.87, 28.62], [-4.25, 1.5, 28.6], [-6.83, 1.96, 27.82], [-2.99, 3.6, 27.82], [-10.63, 0.22, 27.83], [-8.87, -10.06, 27.02], [-8.43, 2.78, 27.02], [-8.71, 1.04, 26.2], [-12.56, -0.62, 26.19], [-4.91, 2.78, 26.17], [-7.47, 3.25, 25.41], [-3.68, 4.88, 25.41], [-11.29, 1.48, 25.44], [-4.71, 9.17, 24.56], [-7.75, 1.52, 24.58], [-8.03, -0.24, 23.75], [-11.9, -1.92, 23.74], [-4.25, 1.51, 23.63], [-6.89, 1.95, 22.96], [-2.96, 3.61, 22.96], [-10.62, 0.19, 23.09], [-0.12, 0.17, 21.98], [-8.41, 2.81, 22.08], [-8.73, 1.01, 21.5], [-12.5, -0.63, 21.42], [-11.32, 1.46, 20.89]], "largest_force_eV_per_A": 0.059}, "run_times": ["structure search with the learned potential PET-MAD and D3 (240 atoms): 406 s on 16 vCPUs (AMD EPYC).", "r²SCAN+rVV10 relaxation of a slab in our DFT code, 3 runs (80 to 240 atoms): 294 to 1,060 s each on 16 vCPUs (Intel Xeon).", "r²SCAN+rVV10 single point of a slab in our DFT code (240 atoms): 889 s on 60 vCPUs (Intel Xeon).", "r²SCAN+rVV10 single point of a slab in our DFT code, 2 runs (80 to 160 atoms): 158 to 289 s each on 16 vCPUs (Intel Xeon)."]}